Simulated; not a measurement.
{"material": "MgPd5P", "structure_type": "space group P4/mmm", "space_group": "P4/mmm (123)", "method": "Plane-wave PAW DFT, on a perfect, fully ordered crystal. r²SCAN, PBEsol and RPBE each relaxed it at 0 K within its space group, and searched its primitive cell for a lower electronic or magnetic state. Each keeps its own lattice. The main method is r²SCAN, whose lattice and moments any further method takes, with no such search. Spin–orbit coupling is left out unless it's named. The linearised Boltzmann equation was solved with harmonic phonons and their couplings from density-functional perturbation theory. It leaves out thermal expansion, anharmonicity, defects, and scattering by other electrons or by spins. A mean resistivity is that of the mean conductivity. A mean free path is the Fermi surface's ρλ over the resistivity, unless it's weighted by the current.", "lab_check": "This method missed its lab check. At room temperature the main method differed from the measured phonon-limited resistivities of 10 compounds by a factor of 1.6 on average (7 too low). Studies of one compound can differ by 70%. It differed from 16 less certain values, most of which include defects' resistance, by a factor of 1.9 on average (15 too low).", "conventional_cell_by_method": {"r²SCAN": {"a_A": 3.9072, "c_A": 6.9078}, "PBEsol": {"a_A": 3.8842, "c_A": 6.8564}, "RPBE": {"a_A": 3.9736, "c_A": 7.0288}}, "primitive_cell_in_r²SCAN": {"vectors_A": [[3.9072, 0.0, 0.0], [0.0, 3.9072, 0.0], [0.0, 0.0, 6.9078]], "fractional_sites": [["Mg", 0.0, 0.0, 0.0], ["Pd", 0.5, 0.5, 0.0], ["Pd", 0.0, 0.5, 0.2963], ["Pd", 0.5, 0.0, 0.2963], ["Pd", 0.0, 0.5, 0.7037], ["Pd", 0.5, 0.0, 0.7037], ["P", 0.5, 0.5, 0.5]]}, "by_method": {"r²SCAN": {"resistivity_uohm_cm": {"295 K": {"along a": 12.6, "along c": 8.64, "mean": 10.9}, "373 K": {"along a": 16.3, "along c": 11.1, "mean": 14.1}, "673 K": {"along a": 30.1, "along c": 20.6, "mean": 26.1}}, "at_295_K": {"mean_free_path_nm": {"along a": 17.2, "along c": 16.1}, "current_weighted_mean_free_path_nm": {"along a": 19.0, "along c": 17.2}}, "on_the_0_K_Fermi_surface": {"electron_phonon_coupling": 0.175, "transport_coupling": {"along a": 0.18, "along c": 0.174}, "log_mean_phonon_meV": 16.4, "squared_plasma_energy_eV2": {"along a": 15.5, "along c": 21.9}}}, "PBEsol": {"resistivity_uohm_cm": {"295 K": {"along a": 13.6, "along c": 9.14, "mean": 11.7}, "373 K": {"along a": 17.5, "along c": 11.7, "mean": 15.0}, "673 K": {"along a": 31.4, "along c": 20.8, "mean": 26.8}}, "at_295_K": {"mean_free_path_nm": {"along a": 15.5, "along c": 15.0}, "current_weighted_mean_free_path_nm": {"along a": 18.2, "along c": 16.5}}, "on_the_0_K_Fermi_surface": {"electron_phonon_coupling": 0.175, "transport_coupling": {"along a": 0.181, "along c": 0.182}, "log_mean_phonon_meV": 15.7, "squared_plasma_energy_eV2": {"along a": 14.2, "along c": 21.0}}}, "RPBE": {"resistivity_uohm_cm": {"295 K": {"along a": 14.0, "along c": 9.85, "mean": 12.3}, "373 K": {"along a": 18.1, "along c": 12.7, "mean": 15.8}, "673 K": {"along a": 33.3, "along c": 23.4, "mean": 29.2}}, "at_295_K": {"mean_free_path_nm": {"along a": 15.7, "along c": 14.7}, "current_weighted_mean_free_path_nm": {"along a": 17.5, "along c": 15.8}}, "on_the_0_K_Fermi_surface": {"electron_phonon_coupling": 0.174, "transport_coupling": {"along a": 0.177, "along c": 0.171}, "log_mean_phonon_meV": 15.3, "squared_plasma_energy_eV2": {"along a": 13.8, "along c": 19.2}}}, "r²SCAN with spin–orbit coupling": {"resistivity_uohm_cm": {"295 K": {"along a": 12.9, "along c": 8.8, "mean": 11.2}, "373 K": {"along a": 16.6, "along c": 11.4, "mean": 14.4}, "673 K": {"along a": 30.7, "along c": 21.0, "mean": 26.6}}, "at_295_K": {"mean_free_path_nm": {"along a": 17.0, "along c": 15.9}, "current_weighted_mean_free_path_nm": {"along a": 18.8, "along c": 17.0}}, "on_the_0_K_Fermi_surface": {"electron_phonon_coupling": 0.174, "transport_coupling": {"along a": 0.178, "along c": 0.172}, "log_mean_phonon_meV": 16.4, "squared_plasma_energy_eV2": {"along a": 15.1, "along c": 21.5}}}}, "mean_resistivity_at_295_K": {"range_across_methods_as_percent_of_their_mean": 12.0, "over_copper's_in_the_same_functional": {"r²SCAN": 6.59, "PBEsol": 7.23, "RPBE": 6.59, "r²SCAN with spin–orbit coupling": 6.73}}, "convergence_in_r²SCAN_at_295_K": {"meshes": {"electrons": [16, 16, 8], "phonons": [4, 4, 2], "scattering": [16, 16, 8]}, "compared_with": {"electrons": [24, 24, 12], "phonons": [6, 6, 3], "scattering": [24, 24, 12]}, "largest_change_of_the_resistivity_along_an_axis_percent": 0.1}, "run_times": ["r²SCAN relaxation of the crystal, with a search for lower electronic states, in the DFT code (7 atoms): 85 s on 32 vCPUs (Intel Xeon).", "PBEsol relaxation of the crystal, with a search for lower electronic states, in the DFT code (7 atoms): 44 s on 32 vCPUs (Intel Xeon).", "RPBE relaxation of the crystal, with a search for lower electronic states, in the DFT code (7 atoms): 69 s on 32 vCPUs (Intel Xeon).", "r²SCAN phonons and phonon-limited resistivity, in the DFT code, 3 runs (7 atoms): 70 to 287 s each on one H100.", "PBEsol phonons and phonon-limited resistivity, in the DFT code, 2 runs (7 atoms): 59 to 64 s each on one H100.", "RPBE phonons and phonon-limited resistivity, in the DFT code, 2 runs (7 atoms): 59 to 80 s each on one H100.", "r²SCAN with spin–orbit coupling phonons and phonon-limited resistivity, in the DFT code, 2 runs (7 atoms): 209 to 268 s each on one H100."]}